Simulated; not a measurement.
{"formula": "TlTbSe2", "space_group": "R-3m", "property": "surface energy and band edges", "of": {"face": "(1 0 -1 4)", "termination": "Se, with TlTb at 0.18 Å beneath it as cut"}, "method": {"name": "r²SCAN+rVV10 on a slab, with HSE06 for the band edges that are marked so", "program": "our DFT code", "known_error": "In our tests on ten faces, ionisation energies were on average 0.4 eV off in HSE06 and 0.8 in r²SCAN, and up to 1.1 and 1.7 too low (MgO), and seven faces' affinities 0.3 and 0.4 eV off on average, and up to 0.9 and 1.2; the surface energy is untested."}, "notes": ["The cut breaks 5.3 Tb–Se (2.87 Å) and 5.3 Tl–Se (3.29 Å) bonds per nm², for the two new faces together.", "The band edges leave out the 4f levels of Tb, which may really lie in the gap and set the ionisation energy or the affinity.", "The slab is bare and stoichiometric. A learned potential (PET-OMat) chose its cut and starting positions, from which r²SCAN+rVV10 relaxed it, with its middle held. A reconstruction may have been missed.", "The remaining notes are on the crystal's structure and ground state.", "Tb is calculated as trivalent, with its 4f electrons held in the core, so their moment and levels are left out. Its PAW file is pslibrary's, regenerated with an added f projector that was set by agreement with VASP.", "The gap in r²SCAN+rVV10 is typically 20 to 30% too narrow, by our tests.", "The ground state's values with spin–orbit coupling are our DFT code's without it, plus the changes that VASP finds in r²SCAN, since our DFT code can't add it with our PAW files that hold 4f electrons in the core."], "values": {"surface_energy_J_per_m2": 0.51, "ionisation_energy_eV": 4.21, "electron_affinity_eV": 2.8, "ionisation_energy_hse06_eV": 4.26, "electron_affinity_hse06_eV": 2.54, "gap_at_face_eV": 1.41, "tensile_surface_stress_averaged_over_directions_N_per_m": 0.4, "outer_atoms_move_out_from_slab_middle_A": {"Se": -0.04}}, "structure": {"cell": {"a": 4.147, "c": 23.076}, "sites": [["Tl", "3a", 0, 0, 0], ["Tb", "3b", 0, 0, 0.5], ["Se", "6c", 0, 0, 0.2356]], "relaxed_in": "r²SCAN+rVV10", "starting_structure": "a calculated one from the Materials Project", "slab": {"atoms": 28, "thickness_A": 21.3, "surface_cell": {"a": 4.15, "b": 9.06, "gamma": 90.0}}}, "ground_state": {"method": "r²SCAN+rVV10", "program": "our DFT code", "energy_above_hull_meV_per_atom": 0, "magnetic_order_without_4f_moments": "none"}, "notes_on_the_results": {"notes": ["The values leave out spin–orbit coupling, which takes the crystal's gap from 1.41 to 1.37 eV, and can move both band edges."]}, "run_times": {"this_property": ["The learned potential PET-OMat, first guess at the structure, which DFT may not use (4 atoms): 8 s on 4 vCPUs (AMD EPYC).", "The learned potential PET-OMat, screening and relaxations of candidate slabs, 3 runs (at most 128 atoms): from 28 s (1 face) to 2.4 min (13 faces) on 16 vCPUs (AMD EPYC), summing to 3.5 min.", "Our DFT code, r²SCAN+rVV10 relaxation in a fixed cell, 6 runs (cell with vacuum): from 14 s (16 atoms, 12 k-points, 4 steps) to 41 s (40 atoms, 8 k-points, 6 steps) on 16 vCPUs (AMD EPYC), summing to 2.3 min.", "Our DFT code, r²SCAN+rVV10 single point, 8 runs: from 10 s (4 atoms, 120 k-points) to 38 s (20 atoms, 15 k-points, cell with vacuum) on 4 vCPUs (AMD EPYC), summing to 3.0 min.", "Our DFT code, r²SCAN+rVV10 single point, 4 runs (cell with vacuum): from 15 s (24 atoms, 15 k-points) to 26 s (40 atoms, 10 k-points) on 16 vCPUs (AMD EPYC), summing to 77 s.", "Our DFT code, r²SCAN+rVV10 single point with band energies, 3 runs (cell with vacuum): from 29 s (28 atoms, 15 k-points, bands at 21 k-points) to 55 s (40 atoms, 10 k-points, bands at 21 k-points) on 16 vCPUs (AMD EPYC), summing to 1.9 min.", "Our DFT code, r²SCAN+rVV10 single point with band energies, 2 runs (4 atoms, bands at 1 k-point): 6 s (64 k-points) and 7 s (196 k-points) on 4 vCPUs (AMD EPYC).", "Our DFT code, HSE06 single point with band energies (4 atoms, 196 k-points, bands at 3 k-points): 59 s on 16 vCPUs (AMD EPYC).", "Our DFT code, HSE06 single point, 3 runs (cell with vacuum): from 3.1 min (16 atoms, 6 k-points) to 9.3 min (28 atoms, 3 k-points) on 16 vCPUs (AMD EPYC), summing to 16 min.", "Together these used 7.3 vCPU-hours.", "These runs were for 3 cuts of its faces together."]}}